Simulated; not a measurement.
{"formula": "PbSbF7", "space_group": "P-1", "property": "infrared spectrum", "method": {"name": "r²SCAN+rVV10, from the harmonic vibrations at Γ and the Born charges, with the response to a field in r²SCAN", "program": "dft", "known_error": "In our tests of r²SCAN on 200 measured infrared and Raman lines of 41 crystals, half of the frequencies were within 1.6% and nine in ten within 7%, soft ones worst, but no intensity was compared with a measurement."}, "notes": ["By symmetry, the optical modes are 27Ag, seen in Raman spectra alone; and 24Au, seen in infrared spectra alone.", "Only a few kinds of bond are examined in naming a mode's motion, so it may also stretch others.", "The lines are at their harmonic, transverse frequencies. Stability away from Γ wasn't calculated. Intensities are areas, averaged over directions and for a mole of the formula as it's written. A relative one has the largest as 100, and is null where symmetry forbids the line. Only the main shares of the kinetic energy are given.", "The values leave out spin–orbit coupling.", "The remaining notes are on the crystal's structure and ground state.", "Without spin–orbit coupling, the gap in r²SCAN+rVV10 of a halide of Tl or Pb is typically about 10% too narrow."], "caution": "Some of these results are doubtful; see the notes after them.", "values": {"infrared_active_lines": 24, "strongest_line_cm-1": 635, "its_intensity_km_per_mol": 297, "total_intensity_km_per_mol": 2115, "highest_polar_longitudinal_frequency_cm-1": 696, "lines": [{"frequency_cm-1": 35, "symmetry": "Au", "relative_intensity": 26, "raman_active": false, "kinetic_energy": "Pb 53%, F 26%, Sb 21%"}, {"frequency_cm-1": 41, "symmetry": "Ag", "relative_intensity": null, "raman_active": true, "kinetic_energy": "Pb 98%"}, {"frequency_cm-1": 47, "symmetry": "Ag", "relative_intensity": null, "raman_active": true, "kinetic_energy": "Pb 87%"}, {"frequency_cm-1": 54, "symmetry": "Au", "relative_intensity": 12, "raman_active": false, "kinetic_energy": "Pb 45%, F 34%, Sb 20%"}, {"frequency_cm-1": 70, "symmetry": "Au", "relative_intensity": 23, "raman_active": false, "kinetic_energy": "F 43%, Pb 42%"}, {"frequency_cm-1": 73, "symmetry": "Ag", "relative_intensity": null, "raman_active": true, "kinetic_energy": "Sb 51%, F 44%", "motion": "shifts SbF₆ groups"}, {"frequency_cm-1": 88, "symmetry": "Ag", "relative_intensity": null, "raman_active": true, "kinetic_energy": "F 51%, Sb 41%", "motion": "shifts SbF₆ groups"}, {"frequency_cm-1": 93, "symmetry": "Ag", "relative_intensity": null, "raman_active": true, "kinetic_energy": "Sb 47%, F 40%", "motion": "shifts SbF₆ groups"}, {"frequency_cm-1": 102, "symmetry": "Au", "relative_intensity": 13, "raman_active": false, "kinetic_energy": "F 84%", "motion": "turns SbF₆ groups"}, {"frequency_cm-1": 111, "symmetry": "Ag", "relative_intensity": null, "raman_active": true, "kinetic_energy": "Pb 81%, F 15%"}, {"frequency_cm-1": 118, "symmetry": "Ag", "relative_intensity": null, "raman_active": true, "kinetic_energy": "F 90%", "motion": "turns SbF₆ groups"}, {"frequency_cm-1": 123, "symmetry": "Au", "relative_intensity": 13, "raman_active": false, "kinetic_energy": "F 96%", "motion": "turns SbF₆ groups"}, {"frequency_cm-1": 125, "symmetry": "Au", "relative_intensity": 50, "raman_active": false, "kinetic_energy": "F 96%", "motion": "stretches Pb–F"}, {"frequency_cm-1": 125, "symmetry": "Ag", "relative_intensity": null, "raman_active": true, "kinetic_energy": "F 98%", "motion": "turns SbF₆ groups"}, {"frequency_cm-1": 136, "symmetry": "Au", "relative_intensity": 12, "raman_active": false, "kinetic_energy": "F 98%", "motion": "turns SbF₆ groups"}, {"frequency_cm-1": 142, "symmetry": "Ag", "relative_intensity": null, "raman_active": true, "kinetic_energy": "F 97%", "motion": "turns SbF₆ groups"}, {"frequency_cm-1": 175, "symmetry": "Ag", "relative_intensity": null, "raman_active": true, "kinetic_energy": "F 95%"}, {"frequency_cm-1": 178, "symmetry": "Au", "relative_intensity": 18, "raman_active": false, "kinetic_energy": "F 91%"}, {"frequency_cm-1": 195, "symmetry": "Ag", "relative_intensity": null, "raman_active": true, "kinetic_energy": "F 99%", "motion": "bends SbF₆ groups"}, {"frequency_cm-1": 199, "symmetry": "Au", "relative_intensity": 2, "raman_active": false, "kinetic_energy": "F 97%", "motion": "bends SbF₆ groups"}, {"frequency_cm-1": 205, "symmetry": "Ag", "relative_intensity": null, "raman_active": true, "kinetic_energy": "F 99%", "motion": "bends SbF₆ groups"}, {"frequency_cm-1": 206, "symmetry": "Au", "relative_intensity": 2, "raman_active": false, "kinetic_energy": "F 100%", "motion": "bends SbF₆ groups"}, {"frequency_cm-1": 213, "symmetry": "Ag", "relative_intensity": null, "raman_active": true, "kinetic_energy": "F 99%", "motion": "bends SbF₆ groups"}, {"frequency_cm-1": 220, "symmetry": "Au", "relative_intensity": 10, "raman_active": false, "kinetic_energy": "F 98%", "motion": "bends SbF₆ groups"}, {"frequency_cm-1": 248, "symmetry": "Au", "relative_intensity": 30, "raman_active": false, "kinetic_energy": "F 76%, Sb 24%", "motion": "bends SbF₆ groups"}, {"frequency_cm-1": 255, "symmetry": "Au", "relative_intensity": 20, "raman_active": false, "kinetic_energy": "F 86%", "motion": "bends SbF₆ groups"}, {"frequency_cm-1": 256, "symmetry": "Ag", "relative_intensity": null, "raman_active": true, "kinetic_energy": "F 78%, Sb 22%", "motion": "bends SbF₆ groups"}, {"frequency_cm-1": 260, "symmetry": "Au", "relative_intensity": 41, "raman_active": false, "kinetic_energy": "F 75%, Sb 24%", "motion": "bends SbF₆ groups"}, {"frequency_cm-1": 266, "symmetry": "Au", "relative_intensity": 41, "raman_active": false, "kinetic_energy": "F 91%", "motion": "bends SbF₆ groups"}, {"frequency_cm-1": 269, "symmetry": "Ag", "relative_intensity": null, "raman_active": true, "kinetic_energy": "F 98%", "motion": "stretches Pb–F"}, {"frequency_cm-1": 272, "symmetry": "Ag", "relative_intensity": null, "raman_active": true, "kinetic_energy": "F 98%", "motion": "bends SbF₆ groups"}, {"frequency_cm-1": 292, "symmetry": "Au", "relative_intensity": 19, "raman_active": false, "kinetic_energy": "F 89%", "motion": "bends SbF₆ groups"}, {"frequency_cm-1": 294, "symmetry": "Ag", "relative_intensity": null, "raman_active": true, "kinetic_energy": "F 87%", "motion": "bends SbF₆ groups"}, {"frequency_cm-1": 297, "symmetry": "Ag", "relative_intensity": null, "raman_active": true, "kinetic_energy": "F 93%", "motion": "bends SbF₆ groups"}, {"frequency_cm-1": 303, "symmetry": "Ag", "relative_intensity": null, "raman_active": true, "kinetic_energy": "F 91%", "motion": "bends SbF₆ groups"}, {"frequency_cm-1": 308, "symmetry": "Au", "relative_intensity": 2, "raman_active": false, "kinetic_energy": "F 100%", "motion": "bends SbF₆ groups"}, {"frequency_cm-1": 317, "symmetry": "Ag", "relative_intensity": null, "raman_active": true, "kinetic_energy": "F 94%", "motion": "bends SbF₆ groups"}, {"frequency_cm-1": 321, "symmetry": "Ag", "relative_intensity": null, "raman_active": true, "kinetic_energy": "F 96%", "motion": "stretches Pb–F"}, {"frequency_cm-1": 343, "symmetry": "Au", "relative_intensity": 31, "raman_active": false, "kinetic_energy": "F 94%", "motion": "stretches Pb–F"}, {"frequency_cm-1": 548, "symmetry": "Ag", "relative_intensity": null, "raman_active": true, "kinetic_energy": "F 99%", "motion": "stretches Sb–F antisymmetrically"}, {"frequency_cm-1": 556, "symmetry": "Au", "relative_intensity": 2, "raman_active": false, "kinetic_energy": "F 100%", "motion": "stretches Sb–F antisymmetrically"}, {"frequency_cm-1": 559, "symmetry": "Ag", "relative_intensity": null, "raman_active": true, "kinetic_energy": "F 100%", "motion": "stretches Sb–F antisymmetrically"}, {"frequency_cm-1": 568, "symmetry": "Au", "relative_intensity": 9, "raman_active": false, "kinetic_energy": "F 99%", "motion": "stretches Sb–F antisymmetrically"}, {"frequency_cm-1": 621, "symmetry": "Au", "relative_intensity": 83, "raman_active": false, "kinetic_energy": "F 86%", "motion": "stretches Sb–F"}, {"frequency_cm-1": 624, "symmetry": "Ag", "relative_intensity": null, "raman_active": true, "kinetic_energy": "F 82%, Sb 18%", "motion": "stretches Sb–F antisymmetrically"}, {"frequency_cm-1": 631, "symmetry": "Au", "relative_intensity": 56, "raman_active": false, "kinetic_energy": "F 90%", "motion": "stretches Sb–F"}, {"frequency_cm-1": 634, "symmetry": "Ag", "relative_intensity": null, "raman_active": true, "kinetic_energy": "F 96%", "motion": "stretches Sb–F"}, {"frequency_cm-1": 635, "symmetry": "Au", "relative_intensity": 100, "raman_active": false, "kinetic_energy": "F 81%, Sb 19%", "motion": "stretches Sb–F antisymmetrically"}, {"frequency_cm-1": 646, "symmetry": "Au", "relative_intensity": 97, "raman_active": false, "kinetic_energy": "F 83%, Sb 17%", "motion": "stretches Sb–F antisymmetrically"}, {"frequency_cm-1": 647, "symmetry": "Ag", "relative_intensity": null, "raman_active": true, "kinetic_energy": "F 78%, Sb 22%", "motion": "stretches Sb–F antisymmetrically"}, {"frequency_cm-1": 652, "symmetry": "Ag", "relative_intensity": null, "raman_active": true, "kinetic_energy": "F 79%, Sb 21%", "motion": "stretches Sb–F antisymmetrically"}]}, "structure": {"cell": {"a": 4.682, "b": 7.351, "c": 7.562, "alpha": 106.57, "beta": 102.34, "gamma": 90.37}, "sites": [["Pb", "2i", 0.1668, 0.3529, 0.295], ["Sb", "2i", 0.352, 0.1832, 0.7824], ["F", "2i", 0.049, 0.0551, 0.8398], ["F", "2i", 0.1124, 0.1857, 0.5456], ["F", "2i", 0.2093, 0.4188, 0.8987], ["F", "2i", 0.2809, 0.5641, 0.5916], ["F", "2i", 0.3458, 0.6858, 0.2743], ["F", "2i", 0.4126, 0.8016, 0.976], ["F", "2i", 0.4838, 0.9458, 0.6688]], "relaxed_in": "r²SCAN+rVV10", "starting_structure": "a calculated one from the Materials Project"}, "ground_state": {"method": "r²SCAN+rVV10", "program": "dft", "energy_above_hull_meV_per_atom": 0, "magnetic_order": "none"}, "notes_on_the_results": {"notes": ["The second strongest line, at 646 cm⁻¹, is 97% as strong as the strongest, so a small error could make them change places.", "The Born charges, as means over directions and each element's atoms, are 3.15 for Pb, 4.43 for Sb and −1.08 for F. A line's dipole needn't follow from the mean Born charges, since their principal values run from −2.08 to −0.59 for F."]}, "run_times": {"this_property": ["r²SCAN+rVV10 finite-difference Γ-point phonons with their ground state (18 atoms, 45 k-points): 2.9 min on 16 vCPUs (AMD EPYC).", "r²SCAN DFPT permittivity and Born charges with their ground state (18 atoms, 45 k-points, further k-points of its own for the field's response): 16 s on 16 vCPUs (AMD EPYC).", "Together these used 50 vCPU-minutes."]}}